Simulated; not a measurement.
{"formula": "VHSe", "space_group": "P2_1/m", "property": "Bader charges", "method": {"name": "r²SCAN+rVV10, with Bader's analysis of the density", "program": "our DFT code", "known_error": "In our tests on over 100 crystals, our DFT code's and VASP's mean charges of an element differed by 0.01 e in the median, and by about 0.3 e at most, in perchlorates, where our DFT code's match a calculation with all the electrons."}, "notes": ["A Bader charge is not an oxidation state: in a salt it's usually smaller, and in an alloy it also counts how the atoms share the space.", "Our own script averages the atoms' charges, and gives any maximum of the density on a bond between two like atoms of a non-metal or metalloid to those atoms.", "Electrons between the atoms, as in an electride, count as an atom's unless the density has a maximum there."], "caution": "The crystal's structure or ground state is in some doubt; see the notes after the results.", "structure": {"cell": {"a": 4.549, "b": 3.061, "c": 6.289, "beta": 101.74}, "sites": [["V", "2e", 0.24, 0.25, 0.001], ["H", "2e", 0.6381, 0.25, 0.1285], ["Se", "2e", 0.8159, 0.25, 0.7064]], "relaxed_in": "r²SCAN+rVV10", "starting_structure": "a calculated one from the Alexandria database"}, "values": {"mean_charges_e": {"V": 1.2, "H": -0.55, "Se": -0.65}, "mean_basin_volumes_Å3": {"V": 9.8, "H": 6.5, "Se": 26.5}}, "ground_state": {"method": "r²SCAN+rVV10", "program": "our DFT code", "energy_above_hull_meV_per_atom": 199, "magnetic_order": "none"}, "notes_on_the_results": {"notes": ["The remaining notes are on the crystal's structure and ground state.", "The ground state's bands, in r²SCAN+rVV10, touch or overlap only slightly, and that functional can close a real gap."]}, "run_times": {"this_property": ["Our DFT code, r²SCAN+rVV10 single point with Bader charges (6 atoms, 1,008 k-points): 12 s on 16 vCPUs (Intel Xeon)."]}}